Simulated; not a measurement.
{"formula": "Fe2CoPt5", "space_group": "Pbam", "property": "plasma frequency and Fermi velocity", "method": {"name": "r²SCAN", "program": "The DFT code and BoltzTraP2 26.3.1", "known_error": "In our tests on 28 metals, its plasma frequencies missed the measured ones by 13% in the median and were mostly too high, most of all in the magnets Fe and FeSn, at 1.7 and 2.6 times the measured."}, "notes": ["BoltzTraP2 interpolated the bands from 2736 irreducible k-points. The sums over the Fermi surface are at 300 K, without spin–orbit coupling. The plasma frequency is Drude's, unscreened. All electrons are taken to have one mean free path λ, which isn't calculated. Correlations that make electrons heavier are left out.", "These are the figures of the magnetic order that is given, and can change much with that order.", "The remaining notes are on the crystal's structure and ground state.", "r²SCAN can give a metal moments that are too large, or that the real one lacks, and can choose the wrong order."], "values": {"plasma_frequency_eV": 4.63, "rms_fermi_velocity_1e5_m_per_s": 5.0, "resistivity_times_mean_free_path_1e-16_ohm_m2": 13.6, "lowest_plasma_frequency_eV": 4.43, "highest_plasma_frequency_eV": 4.79, "resistivity_times_mean_free_path_along_best_axis_1e-16_ohm_m2": 11.7, "resistivity_times_mean_free_path_along_worst_axis_1e-16_ohm_m2": 17.0, "spin_polarisation_of_current_percent": 47}, "structure": {"cell": {"a": 5.431, "b": 10.882, "c": 3.839}, "sites": [["Fe", "4g", 0.2479, 0.1219, 0], ["Co", "2b", 0, 0, 0.5], ["Pt", "2d", 0, 0.5, 0.5], ["Pt", "4g", 0.2398, 0.8807, 0], ["Pt", "4h", 0.0094, 0.2451, 0.5]], "relaxed_in": "r²SCAN", "starting_structure": "a calculated one from the Alexandria database"}, "ground_state": {"method": "r²SCAN", "program": "dft", "energy_above_hull_meV_per_atom": 0, "magnetic_order": "ferromagnetic"}, "notes_on_the_results": {"notes": ["The plasma frequency is 4.79 eV along c, 4.66 along a and 4.43 along b, with a root mean square of 4.63.", "The resistivity times λ is 11.7 × 10⁻¹⁶ Ω m² along c, 13.0 along a and 17.0 along b, with a harmonic mean of 13.6.", "The mean plasma frequency is 3.97 eV for the majority spin and 2.37 eV for the minority spin, which add in squares. In these sums the two spins have 0.20 and 0.27 states per eV and atom, with root-mean-square velocities of 6.59 and 3.38 × 10⁵ m/s. With one relaxation time, the current's spin polarisation is 47%, in favour of the majority spin."]}, "run_times": {"this_property": ["r²SCAN single point with band energies, 29 runs (16 atoms, 448 k-points, spin-polarised): from 37 s (bands at 219 k-points) to 2.8 min (bands at 160 k-points) on 16 vCPUs, summing to 36 min.", "BoltzTraP2, band interpolation and Boltzmann transport, 5 runs (16 atoms, 23 bands): from 15 s (165 irreducible k-points) to 68 s (2,736 irreducible k-points) on 4 vCPUs (AMD EPYC), summing to 2.3 min.", "Together these used 9.8 vCPU-hours."]}}